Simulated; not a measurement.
{"material": "amorphous SiO₂/largely crystalline HfO₂ with an oxide layer of Zr", "family": "dipole layers between amorphous silica and largely crystalline hafnia", "design": {"dopant": "Zr", "codopant": null, "share": 50}, "added_cations_1e14_per_cm2": {"Zr": 7.26}, "method": "Learned potentials made this structure. NEP89 quenched the two films, and PET-MAD relaxed them, and then, with every mass set to 25 u, melted the middle of the stack at 5000 K, held it at 3200 K for 4.5 ps, cooled it to 1400 K in 9 ps and then to 100 K, and relaxed it. r²SCAN at 500 eV (PAW, Γ point, dipole correction) then relaxed it for up to 12 steps, towards 0.12 eV/Å. Atoms tagged 0 stayed where the potentials put them, and those tagged 2 moved as one body. The undoped stacks' and crystalline oxides' values were calculated beforehand in the DFT code, with the same PAW files. A threshold shift is the vacuum step of a blank, which is the same stack with a layer of HfO₂, less this stack's.", "check_against_measurements": "This method missed its check: for six elements, differences between mean shifts were 0.32 V off, where 0.25 was allowed and predicting no change gives 0.44. That supports a large change's direction, and not its size. The other quantities are unchecked. No measured shift was compared for Zr.", "limits": "There is no silicon channel, gate metal or fixed charge, and the layer was put at the interface by hand. The potentials have no explicit long-range electrostatics. PET-MAD's energies favour large dipoles more than r²SCAN's do, so it probably exaggerates differences between layers. The slab's free faces can set its gap. The melt's height is fixed by an assumed volume for each oxide, which the added thickness mostly repeats.", "note": "This is one small glass. Its step scatters from glass to glass by 0.6 to 1.2 V, depending on the layer, so only the mean of many is a prediction. A state's shares are as the DFT code divides it among the atoms, and another division would give other shares.", "zero_of_the_shifts": "The blank only adds HfO₂ to HfO₂, which should shift nothing, yet its vacuum step lies 0.26 ± 0.05 V from that of the stack with no layer, for an unknown cause. So the zero of these shifts is unsure by about that much, and those from the blank were mostly more negative than the measured ones. This layer's mean shift is negative from the blank and positive from the stack with no layer, so the calculation doesn't show which way it moves a threshold.", "threshold_shift_of_all_cells_V": {"mean": -0.075, "standard_error": 0.065, "cells": 125, "mean_from_the_stack_with_no_layer": 0.199}, "r2SCAN": {"vacuum_step_hafnia_less_silica_eV": -1.509, "slab_gap_eV": 4.123, "highest_filled_state_shares": {"Si": 0.0, "O": 0.95, "Hf": 0.05, "Zr": 0.0}, "lowest_empty_state_shares": {"Si": 0.0, "O": 0.32, "Hf": 0.06, "Zr": 0.62}, "threshold_shift_V": -0.512, "largest_force_left_eV_per_angstrom": 0.069, "dopants": {"Zr": {"effective_coordination_number": 5.31, "oxygen_bond_angstrom": 2.081, "share_of_its_oxygens_on_Si": 0.15, "share_of_its_oxygens_on_Hf": 0.79}}, "Si_O_Si_bridges": 45, "oxygens_on_one_Si": 6, "O_O_bonds": 0}, "structure_from_the_learned_potentials": {"cell_angstrom": [10.5, 10.5, 29.0], "elements": "Si O O Si O O Si O O O O O O O O O O O Si Si O Si O O O O Si Si O O Si O O Si Si O Si O Si Si O O O O Si Si O O O O O O O Si Si O O O Si Si Si O O Si O O O Si O O O Si O Hf Hf O Hf O O O Hf O O Hf O O O O O O Hf Hf Hf O O O O Hf O Hf Hf O O Hf Hf O O Hf O Hf Hf O Hf O Hf O Hf O O O O O Hf O O Hf O O O Hf O O O O O O O O O O O Hf O Hf O O O Zr O O Zr Zr Zr O O O O O O O O O O Zr Zr Zr Zr O", "tags": "110110010111001001101111011001000100010100000111100100100011011010001010111222122112212221121211222211121221122221121111221122121121211221221112111111111111111111111111", "positions_angstrom": [[4.155, 9.738, 11.349], [3.486, 6.697, 9.642], [6.627, 9.704, 5.272], [9.486, 1.262, 10.718], [7.919, 6.269, 12.161], [6.718, 4.893, 7.466], [4.509, 2.993, 8.179], [5.888, 2.913, 9.023], [7.6, 8.615, 7.564], [0.06, 0.659, 11.845], [5.429, 5.802, 11.314], [7.007, 9.725, 9.891], [5.556, 5.339, 5.129], [1.045, 4.351, 5.79], [4.067, 9.838, 9.742], [8.348, 3.036, 8.13], [1.243, 9.675, 5.403], [7.51, 4.676, 10.065], [1.758, 4.83, 12.005], [0.204, 8.68, 6.18], [4.278, 8.164, 11.625], [7.032, 10.384, 11.359], [2.797, 10.402, 11.98], [0.358, 5.565, 12.249], [4.457, 6.346, 7.249], [7.963, 1.236, 11.266], [4.056, 6.64, 11.156], [7.862, 9.688, 6.349], [9.864, 2.401, 6.093], [1.708, 4.112, 10.55], [4.021, 10.445, 8.289], [7.293, 3.114, 5.681], [2.915, 6.08, 5.156], [1.006, 2.903, 9.745], [3.371, 5.82, 8.311], [4.822, 3.277, 6.6], [7.117, 3.914, 8.71], [9.668, 0.317, 9.391], [1.555, 5.878, 6.045], [6.989, 5.988, 10.883], [3.652, 4.265, 8.729], [3.831, 10.454, 5.169], [1.917, 5.953, 7.627], [3.85, 1.557, 8.378], [6.113, 4.17, 6.128], [1.479, 0.245, 11.102], [6.905, 7.14, 9.728], [2.042, 3.728, 13.189], [5.46, 0.141, 11.804], [1.891, 1.73, 6.022], [5.171, 9.845, 7.307], [1.782, 1.51, 10.121], [8.015, 0.734, 6.838], [0.844, 2.901, 6.526], [1.567, 3.652, 14.735], [9.223, 9.119, 5.671], [2.683, 10.059, 7.454], [0.941, 3.118, 8.14], [10.362, 9.331, 9.267], [7.67, 8.425, 9.177], [2.395, 0.167, 5.967], [2.953, 5.912, 12.076], [0.542, 2.359, 14.904], [8.362, 2.306, 6.659], [1.143, 9.385, 10.254], [4.749, 7.971, 5.25], [0.517, 7.113, 5.788], [4.431, 6.442, 5.635], [9.212, 8.279, 9.696], [0.293, 8.938, 7.787], [9.995, 2.748, 10.359], [5.069, 9.499, 5.708], [2.225, 10.479, 19.949], [3.589, 7.004, 17.795], [6.538, 9.804, 14.244], [3.686, 9.078, 22.052], [4.804, 7.33, 22.34], [6.169, 0.327, 23.813], [2.147, 5.549, 17.866], [3.685, 5.584, 22.052], [4.801, 0.329, 22.338], [6.716, 4.152, 18.282], [5.026, 7.207, 16.272], [7.467, 9.072, 23.441], [3.686, 2.081, 22.05], [10.205, 7.263, 20.173], [8.937, 5.576, 22.052], [6.213, 2.073, 21.854], [8.611, 0.323, 23.863], [0.738, 4.959, 15.142], [6.455, 9.114, 17.412], [2.218, 9.077, 23.445], [0.997, 5.354, 19.694], [3.362, 3.831, 23.864], [7.321, 8.782, 15.705], [2.22, 3.674, 19.625], [8.611, 3.821, 23.862], [4.801, 3.832, 22.338], [8.616, 7.325, 23.869], [7.464, 2.072, 23.439], [1.054, 1.014, 16.454], [8.787, 4.007, 14.038], [8.226, 5.808, 16.838], [2.216, 2.079, 23.44], [8.949, 0.649, 18.215], [0.92, 3.829, 23.814], [8.938, 9.072, 22.051], [0.654, 9.04, 19.507], [10.498, 7.902, 17.746], [10.055, 7.324, 22.343], [10.051, 3.824, 22.339], [0.967, 9.068, 21.861], [7.466, 5.574, 23.441], [2.329, 7.874, 19.306], [3.818, 9.283, 19.846], [3.368, 7.331, 23.871], [1.112, 1.836, 19.637], [4.326, 9.057, 17.893], [8.081, 5.58, 19.689], [4.642, 5.31, 18.07], [6.214, 9.071, 21.857], [6.174, 7.325, 23.814], [0.599, 6.617, 16.328], [5.134, 3.827, 20.275], [6.17, 3.828, 23.812], [2.216, 5.58, 23.444], [8.03, 2.175, 19.423], [0.963, 2.073, 21.856], [0.489, 10.34, 17.984], [8.752, 7.071, 18.477], [6.214, 5.574, 21.856], [5.029, 0.361, 20.181], [0.964, 5.573, 21.858], [6.628, 7.208, 18.326], [2.246, 10.404, 15.401], [3.362, 0.33, 23.863], [8.936, 2.072, 22.048], [8.071, 2.765, 16.611], [0.924, 7.324, 23.819], [0.92, 0.329, 23.814], [4.83, 2.334, 17.922], [6.057, 5.621, 19.741], [4.74, 7.307, 20.156], [10.052, 0.323, 22.339], [9.521, 0.657, 16.153], [10.268, 2.333, 18.115], [10.229, 5.392, 18.111], [9.381, 5.82, 13.478], [2.26, 1.79, 17.915], [7.598, 9.504, 12.581], [6.04, 2.102, 19.619], [6.256, 5.513, 16.63], [6.091, 2.012, 16.31], [2.406, 7.588, 16.211], [6.862, 0.637, 17.836], [5.68, 3.875, 15.67], [2.724, 3.384, 15.837], [8.3, 9.155, 18.483], [10.226, 3.854, 20.192], [9.945, 7.163, 14.84], [10.074, 0.358, 20.165], [4.755, 8.99, 13.956], [5.282, 0.034, 15.944], [8.76, 3.92, 18.429], [3.723, 9.155, 15.561], [3.232, 3.603, 17.787], [8.897, 2.244, 14.878], [7.118, 1.285, 14.534]]}, "structure_after_r2SCAN": {"cell_angstrom": [10.5, 10.5, 29.0], "elements": "Si O O Si O O Si O O O O O O O O O O O Si Si O Si O O O O Si Si O O Si O O Si Si O Si O Si Si O O O O Si Si O O O O O O O Si Si O O O Si Si Si O O Si O O O Si O O O Si O Hf Hf O Hf O O O Hf O O Hf O O O O O O Hf Hf Hf O O O O Hf O Hf Hf O O Hf Hf O O Hf O Hf Hf O Hf O Hf O Hf O O O O O Hf O O Hf O O O Hf O O O O O O O O O O O Hf O Hf O O O Zr O O Zr Zr Zr O O O O O O O O O O Zr Zr Zr Zr O", "tags": "110110010111001001101111011001000100010100000111100100100011011010001010111222122112212221121211222211121221122221121111221122121121211221221112111111111111111111111111", "positions_angstrom": [[4.104, 9.703, 11.357], [3.421, 6.706, 9.636], [6.627, 9.704, 5.272], [9.44, 1.219, 10.715], [7.767, 6.4, 12.078], [6.718, 4.893, 7.466], [4.509, 2.993, 8.179], [5.888, 2.916, 9.021], [7.6, 8.615, 7.564], [0.022, 0.623, 11.825], [5.34, 5.735, 11.239], [6.992, 9.648, 9.989], [5.556, 5.339, 5.129], [1.045, 4.351, 5.79], [4.064, 9.842, 9.747], [8.348, 3.036, 8.13], [1.243, 9.675, 5.403], [7.502, 4.677, 10.066], [1.587, 4.906, 11.989], [0.204, 8.68, 6.18], [4.287, 8.125, 11.598], [6.993, 10.349, 11.434], [2.74, 10.377, 11.953], [0.227, 5.729, 12.182], [4.457, 6.346, 7.249], [7.931, 1.194, 11.302], [3.983, 6.607, 11.144], [7.862, 9.688, 6.349], [9.864, 2.401, 6.093], [1.596, 4.136, 10.558], [4.021, 10.445, 8.289], [7.293, 3.114, 5.681], [2.915, 6.08, 5.156], [0.95, 2.901, 9.746], [3.371, 5.82, 8.311], [4.822, 3.277, 6.6], [7.117, 3.914, 8.71], [9.606, 0.267, 9.392], [1.555, 5.878, 6.045], [6.89, 5.989, 10.809], [3.652, 4.265, 8.729], [3.831, 10.454, 5.169], [1.917, 5.953, 7.627], [3.85, 1.557, 8.378], [6.113, 4.17, 6.128], [1.433, 0.23, 11.074], [6.813, 7.103, 9.622], [1.712, 3.819, 13.217], [5.397, 0.124, 11.834], [1.891, 1.73, 6.022], [5.171, 9.845, 7.307], [1.742, 1.515, 10.119], [8.015, 0.734, 6.838], [0.844, 2.901, 6.526], [1.121, 3.8, 14.724], [9.223, 9.119, 5.671], [2.683, 10.059, 7.454], [0.941, 3.118, 8.14], [10.32, 9.29, 9.263], [7.634, 8.394, 9.173], [2.395, 0.167, 5.967], [2.868, 5.898, 12.071], [0.073, 2.534, 14.916], [8.362, 2.306, 6.659], [1.108, 9.363, 10.238], [4.749, 7.971, 5.25], [0.517, 7.113, 5.788], [4.431, 6.442, 5.635], [9.179, 8.222, 9.679], [0.293, 8.938, 7.787], [9.935, 2.706, 10.34], [5.069, 9.499, 5.708], [1.595, 10.633, 19.914], [3.005, 7.172, 17.76], [6.085, 9.972, 14.201], [3.052, 9.201, 21.976], [4.17, 7.453, 22.265], [5.535, 0.45, 23.737], [1.559, 5.714, 17.872], [3.051, 5.707, 21.976], [4.168, 0.452, 22.262], [6.124, 4.31, 18.165], [4.438, 7.414, 16.202], [6.833, 9.196, 23.365], [3.052, 2.204, 21.974], [9.596, 7.369, 20.099], [8.303, 5.699, 21.976], [5.579, 2.196, 21.778], [7.977, 0.446, 23.787], [0.285, 5.143, 15.023], [5.866, 9.287, 17.369], [1.585, 9.2, 23.369], [0.35, 5.503, 19.629], [2.728, 3.954, 23.788], [6.787, 8.952, 15.706], [1.585, 3.819, 19.611], [7.977, 3.944, 23.786], [4.167, 3.955, 22.262], [7.982, 7.448, 23.793], [6.83, 2.195, 23.363], [0.516, 1.119, 16.418], [8.431, 4.143, 13.93], [7.624, 6.033, 16.713], [1.582, 2.202, 23.364], [8.365, 0.791, 18.14], [0.286, 3.952, 23.738], [8.304, 9.196, 21.976], [0.022, 9.174, 19.448], [9.887, 8.033, 17.678], [9.421, 7.448, 22.268], [9.417, 3.947, 22.263], [0.333, 9.191, 21.785], [6.832, 5.697, 23.365], [1.708, 8.053, 19.231], [3.18, 9.442, 19.78], [2.734, 7.454, 23.795], [0.502, 1.982, 19.595], [3.733, 9.226, 17.848], [7.464, 5.721, 19.604], [4.061, 5.476, 17.961], [5.581, 9.194, 21.781], [5.54, 7.448, 23.739], [0.069, 6.777, 16.292], [4.495, 3.951, 20.168], [5.536, 3.951, 23.737], [1.582, 5.703, 23.368], [7.425, 2.328, 19.364], [0.329, 2.196, 21.78], [-0.094, 10.463, 17.927], [8.131, 7.208, 18.376], [5.58, 5.698, 21.78], [4.41, 0.501, 20.104], [0.33, 5.696, 21.783], [6.016, 7.353, 18.254], [1.742, 10.537, 15.377], [2.728, 0.454, 23.787], [8.302, 2.195, 21.973], [7.537, 2.957, 16.524], [0.291, 7.447, 23.744], [0.286, 0.452, 23.738], [4.267, 2.476, 17.831], [5.45, 5.75, 19.645], [4.1, 7.419, 20.062], [9.418, 0.446, 22.263], [8.979, 0.818, 16.086], [9.676, 2.456, 18.075], [9.618, 5.513, 18.014], [9.194, 5.922, 13.405], [1.672, 1.95, 17.884], [7.448, 9.569, 12.761], [5.441, 2.219, 19.536], [5.676, 5.698, 16.514], [5.549, 2.206, 16.219], [1.846, 7.747, 16.167], [6.293, 0.809, 17.77], [5.164, 4.041, 15.555], [2.241, 3.618, 15.873], [7.702, 9.301, 18.448], [9.588, 3.997, 20.125], [9.51, 7.331, 14.759], [9.451, 0.494, 20.094], [4.302, 9.166, 13.869], [4.756, 0.17, 15.878], [8.164, 4.042, 18.362], [3.225, 9.279, 15.469], [2.668, 3.756, 17.833], [8.399, 2.411, 14.812], [6.604, 1.463, 14.477]]}, "run_times": ["melt and quench of 2 cells with the learned potential PET-MAD, 64 runs (168 atoms): 2,068 to 5,684 s each on 4 vCPUs (AMD EPYC, Intel Xeon).", "r²SCAN relaxation, 127 runs (168 atoms): 86 to 1,013 s each on 16 vCPUs (AMD EPYC, Intel Xeon).", "HSE06 single point, 4 runs (168 atoms): 453 to 601 s each on 16 vCPUs (AMD EPYC)."]}